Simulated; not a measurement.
{"reaction": "[Mn(H₂O)₆]²⁺ + F⁻ ⇌ [MnF(H₂O)₅]⁺ + H₂O", "what": "Binding of F⁻, to give Mn(II) with 1 × fluoride, at a net charge of +1", "ligand": {"name": "fluoride", "as_a_neutral_molecule": "HF", "SMILES_without_its_movable_protons,_and_with_its_donors_numbered": "[F-:1]"}, "about": "An equilibrium in water at 25 °C and infinite dilution, of the sort that decides what wet etches, cleans and polishes dissolve and keep in solution. A complex here has one central atom, and is given in its lowest form found, with whatever number of bound waters that has. Ions and ligands are crossed to fill series, so many of these species would really precipitate, polymerise or react further, or form too slowly to be seen, and none of that is considered.", "series": ["Binding of F⁻, to give M(II) with 1 × fluoride, at a net charge of +1", "Binding of L, with a charge of −1, to give Mn(II) with 1 × L, at a net charge of +1", "Binding of F⁻, to give Mn(II) with n × fluoride, at a net charge of +2 − n"], "method": {"solvent": "There are two models of the water, both inside a continuum. The fuller one gives each solute 12 explicit outer waters, beyond any that are bound to its centre. The other has no outer waters. The continuum has no hydrogen bonds, and hydrates small or highly charged ions too weakly, so without outer waters a reaction that neutralises charge is often too favourable by many powers of ten.", "structures": "The learned potential OrbMol-v2, with a cheap continuum and corrections from DFT, searched the number of bound waters, the donors, the protons' places, the shape and the conformation. The lowest forms were then relaxed in B3LYP-D4 by PySCF, in C-PCM water with SMD's radii, with def2-SVP on H to F, def2-TZVP on heavier atoms (less the main groups' f functions), and diffuse functions on N, chalcogens and halogens. They were ranked by their free energy in ωB97M-V, the main method, less 8 kJ/mol for each bound water, which is our estimate of its gain from outer waters. The lowest was given outer waters, as were any close second and any likely form with one or two more bound waters, which may last only among outer ones. The lowest of those was then taken, by that method and the potential's vibrations, or by DFT's own where those were in doubt. It's used in every method. The model with no outer waters uses the form from which that cluster was begun, which needn't be its own lowest. Except under its clusters, a species is described below as it is with no outer waters.", "outer_waters": "The learned potential searched about 250 arrangements of the outer waters on that form, and B3LYP-D4 relaxed the whole of the likeliest cluster in which the solute keeps its protons and ligands. Its vibrations are from one-sided differences of DFT's forces, less the potential's estimate of their anharmonic error. A solute X has the chemical potential of X(H₂O)₁₂, less that of (H₂O)₁₂ at a twelfth of the liquid's concentration. One minimum so stands for the liquid's many arrangements. Bound waters may come off as it relaxes, which leaves more than 12 outer ones, and those further ones are subtracted at water's own chemical potential. The solute's conformation isn't searched again among the waters, so it may keep an inner hydrogen bond that they would really open. A free ligand, or an ion with only water's ligands, usually has the mean of two or three independent searches. Any CCSD(T) value with outer waters is ωB97M-V's, plus what CCSD(T) changes in the reaction without them, in which each proton is for this counted as H₃O⁺ less H₂O. There is none if a species has another form among the waters.", "free_energies": "All methods share the terms for nuclear motion: a rigid rotor with B3LYP-D4's unscaled harmonic vibrations, from differences of its forces, with Grimme's free-rotor entropy for modes under about 100 cm⁻¹. Small imaginary wavenumbers, which waters' nearly free turns often give, count as real. The terms include the spin's multiplicity and the symmetry number, which for a complex and its clusters is that of its donors on the nearest ideal polyhedron, halved if it's chiral and its ligand isn't. A linear complex has the whole molecule's, if that is larger. Other forms, conformers and orbital degeneracy aren't counted. Solutes are at 1 mol/L, and water is the pure liquid.", "energies": "Final energies are single points by PySCF, in the def2-TZVPD basis with density fitting, in SMD's continuum of water at 25 °C, with SMD18's radii for Br and I and at least 2 Å for each metal. Elements past Kr have def2's scalar-relativistic core potentials, and there is no other relativity, no spin–orbit coupling and no counterpoise correction. The second continuum is C-PCM, with 1.2 times the van der Waals radii (1.32 Å for H, and at least 2.4 Å for metals) and no surface tensions. The values in a vacuum are on the same structures. There most ions with two or more negative charges don't bind their last electrons, which only the basis holds in. Open shells are unrestricted. Several fillings of the centre's open shell were tried where its levels lie close.", "water": "With outer waters, a water molecule's chemical potential is the step from (H₂O)₁₂ to (H₂O)₁₃, by the means of about 16 searches of each. Without them, it's that of one molecule in the continuum, at 55.34 mol/L.", "properties": "Charges, spins and Wiberg's bond orders are of ωB97M-V's orbitals in SMD, in intrinsic atomic orbitals that are built on the free atoms' Hartree–Fock orbitals. The frontier levels are that calculation's too, where the lowest empty one is often a diffuse state, and the dipole is about the centre of mass.", "tests": "Of 464 species that were searched again with twice the starts, 13 came out over 14 kJ/mol lower with outer waters, which is 2.5 powers of ten in a constant, and 13 as much higher. The largest fall was 25 kJ/mol. Of 925 searches of outer waters on ions that had several, 1 ended over 25 kJ/mol above their middle one, or the lower of two. Such a stray is left out, but wouldn't be noticed in a complex with a ligand, which nearly always has only one. In 189 reactions with no outer waters, ωB97M-V/def2-QZVPPD was 2.9 kJ/mol from the main method on average (4.2% of their free energies' mean size). In 189 reactions with no outer waters, ωB97M-V by Psi4 was 0.9 kJ/mol from the main method on average (1.3% of their free energies' mean size).", "runs": "The runs below include those on rival forms, whose warnings needn't apply to the forms that are used."}, "results": [{"model": "with 12 outer waters", "equation": "[Mn(H₂O)₆]²⁺ + F⁻ ⇌ [MnF(H₂O)₅]⁺ + H₂O", "known_error": "Against 553 binding constants that were measured, or follow from measured constants, ωB97M-V's values with 12 outer waters were 2.5 powers of ten off on average (50% of their mean size), with a mean error of +1.8. The other methods' average misses were: PBE0-D3(BJ) 3.3, r²SCAN-D4 2.9, CCSD(T) 2.5 (on 131). Between like-charged cases that differ only in the ion or the ligand, the 2741 changes were off by 67% of their measured mean size, and 92% of the 1754 of a power of ten or more had the right sign. Within one oxidation state, the 2708 changes were off by 67% of their measured mean size, and 92% of the 1736 of a power of ten or more had the right sign. The check of ωB97M-V, whose marks were 2 powers of ten, 50% and 85%, was missed. For the 270 with a ligand that we class, like this one, as binding by one donor, the mean error was +0.3, with a standard deviation of 1.9. For the 137 with this case's charges, the mean error was +1.3, with a standard deviation of 2.0. For the 22 with this ion, the mean error was +1.9, with a standard deviation of 3.3. For the 44 with this ligand, the mean error was +0.1, with a standard deviation of 1.5.", "scatter": "Independent searches of one solute's outer waters scatter by about 6 kJ/mol, which here is a standard deviation of about 1.4 in the value.", "log₁₀ K of binding": {"ωB97M-V": 2.0, "PBE0-D3(BJ)": 1.8, "r²SCAN-D4": 2.2}, "agreement": "The 3 methods agree in sign, and span 0.4, or 20% of ωB97M-V's value. They share the structures and the model of the water, whose errors aren't in that spread."}, {"model": "with no outer waters", "equation": "[Mn(H₂O)₆]²⁺ + F⁻ ⇌ [MnF(H₂O)₅]⁺ + H₂O", "known_error": "Against 553 binding constants that were measured, or follow from measured constants, ωB97M-V's values with no outer waters were 9.3 powers of ten off on average (185% of their mean size), with a mean error of +9.3. The other methods' average misses were: PBE0-D3(BJ) 10.0, r²SCAN-D4 10.1, LC-ωPBE-D3(BJ) 10.4, CCSD(T) 9.1 (on 188). Between like-charged cases that differ only in the ion or the ligand, the 2741 changes were off by 121% of their measured mean size, and 93% of the 1754 of a power of ten or more had the right sign. Within one oxidation state, the 2708 changes were off by 120% of their measured mean size, and 93% of the 1736 of a power of ten or more had the right sign. The check of ωB97M-V, whose marks were 2 powers of ten, 50% and 85%, was missed. For the 270 with a ligand that we class, like this one, as binding by one donor, the mean error was +6.9, with a standard deviation of 5.1. For the 137 with this case's charges, the mean error was +7.7, with a standard deviation of 4.2. For the 22 with this ion, the mean error was +7.7, with a standard deviation of 5.3. For the 44 with this ligand, the mean error was +14.4, with a standard deviation of 3.7.", "log₁₀ K of binding": {"ωB97M-V": 14.3, "PBE0-D3(BJ)": 14.2, "r²SCAN-D4": 15.5, "LC-ωPBE-D3(BJ)": 13.6}, "agreement": "The 4 methods agree in sign, and span 1.9, or 13% of ωB97M-V's value. They share the structures and the model of the water, whose errors aren't in that spread.", "in_another_continuum": {"ωB97M-V in C-PCM": 16.6}}], "free_energy's_parts_kJ_per_mol": {"ωB97M-V energy in a vacuum": -915.8, "ωB97M-V SMD solvation": 843.0, "B3LYP-D4 nuclear motion, with spin and symmetry": -8.8, "total with no outer waters": -81.6, "ωB97M-V change to the model with outer waters": 70.2, "total with 12 outer waters": -11.5}, "species": [{"species": "[Mn(H₂O)₆]²⁺", "spin": "sextet", "spins_tried": ["sextet"], "ωB97M-V_⟨S²⟩": 8.752, "coordination_number": 6, "shape": "octahedral", "bonds_to_the_centre": [{"donor": "H₂O", "B3LYP-D4_lengths_Å": [2.21, 2.212, 2.213, 2.213, 2.215, 2.215], "ωB97M-V_bond_orders": [0.15, 0.15, 0.15, 0.15, 0.15, 0.15]}], "ωB97M-V_charges_e": {"Mn": 1.48, "H₂O, on average": 0.09}, "ωB97M-V_spin_on_the_centre": 4.81, "most_positive_proton": {"on": "O", "ωB97M-V_charge_e": 0.435, "B3LYP-D4_bond_length_Å": 0.971}, "ωB97M-V_levels_eV": {"highest filled": -10.016, "lowest empty": 0.285}, "ωB97M-V_dipole_D": 3.4, "ωB97M-V_SMD_solvation_energy_kJ_per_mol": -900.8, "B3LYP-D4_zero_point_energy_kJ_per_mol": 376.2, "symmetry_number": 24, "searched": {"relaxations by the learned potential": 264, "constitutions ranked by DFT": 10, "forms that DFT began to relax": 6}, "other_forms": [{"form": "[Mn(H₂O)₇]²⁺", "spin": "sextet", "shape": "capped trigonal prismatic", "donors": {"H₂O": 7}, "free_energy_above_it_with_no_outer_waters_kJ_per_mol": {"ωB97M-V": 15.7, "PBE0-D3(BJ)": 20.6, "r²SCAN-D4": 13.2, "LC-ωPBE-D3(BJ)": 22.6}}, {"form": "[Mn(H₂O)₅]²⁺", "spin": "sextet", "shape": "trigonal bipyramidal", "donors": {"H₂O": 5}, "free_energy_above_it_with_no_outer_waters_kJ_per_mol": {"ωB97M-V": 18.7, "PBE0-D3(BJ)": 15.2, "r²SCAN-D4": 19.7, "LC-ωPBE-D3(BJ)": 13.6}}], "forms_compared_with_outer_waters": {"about": "Each is from its own search, and as DFT left it. Their free energies are by ωB97M-V and the learned potential's vibrations, and are unsure by about 10 kJ/mol. ", "forms": [{"form": "[Mn(H₂O)₆]²⁺", "spin": "sextet", "shape": "octahedral", "donors": {"H₂O": 6}, "free_energy_kJ_per_mol": 0}, {"form": "[Mn(H₂O)₇]²⁺", "spin": "sextet", "shape": "capped trigonal prismatic", "donors": {"H₂O": 7}, "free_energy_kJ_per_mol": 14}]}, "its_clusters_with_outer_waters": [{"hydrogen_bonds_given_to_the_outer_waters": 12, "hydrogen_bonds_taken_from_them": 3, "ωB97M-V_charge_on_them_e": 0.6, "B3LYP-D4_bonds_to_the_centre_Å": {"H₂O": [2.188, 2.193, 2.224, 2.242, 2.256, 2.274]}, "ωB97M-V_chemical_potential_less_that_with_no_outer_waters_kJ_per_mol": -12.7}, {"hydrogen_bonds_given_to_the_outer_waters": 12, "hydrogen_bonds_taken_from_them": 4, "ωB97M-V_charge_on_them_e": 0.56, "B3LYP-D4_bonds_to_the_centre_Å": {"H₂O": [2.191, 2.219, 2.229, 2.239, 2.254, 2.256]}, "ωB97M-V_chemical_potential_less_that_with_no_outer_waters_kJ_per_mol": -19.8}]}, {"species": "F⁻", "spin": "singlet", "ωB97M-V_most_negative_donor's_charge_e": -1.0, "ωB97M-V_levels_eV": {"highest filled": -10.196, "lowest empty": 3.901}, "ωB97M-V_dipole_D": 0.0, "ωB97M-V_SMD_solvation_energy_kJ_per_mol": -358.7, "B3LYP-D4_zero_point_energy_kJ_per_mol": 0.0, "symmetry_number": 1, "its_clusters_with_outer_waters": [{"hydrogen_bonds_given_to_the_outer_waters": 0, "hydrogen_bonds_taken_from_them": 5, "ωB97M-V_charge_on_them_e": -0.36, "ωB97M-V_chemical_potential_less_that_with_no_outer_waters_kJ_per_mol": -73.5}, {"hydrogen_bonds_given_to_the_outer_waters": 0, "hydrogen_bonds_taken_from_them": 4, "ωB97M-V_charge_on_them_e": -0.35, "ωB97M-V_chemical_potential_less_that_with_no_outer_waters_kJ_per_mol": -68.4}, {"hydrogen_bonds_given_to_the_outer_waters": 0, "hydrogen_bonds_taken_from_them": 4, "ωB97M-V_charge_on_them_e": -0.33, "ωB97M-V_chemical_potential_less_that_with_no_outer_waters_kJ_per_mol": -70.5}]}, {"species": "[MnF(H₂O)₅]⁺", "spin": "sextet", "spins_tried": ["sextet"], "ωB97M-V_⟨S²⟩": 8.752, "coordination_number": 6, "shape": "octahedral", "opposite_each_other": ["F and H₂O", "H₂O and H₂O", "H₂O and H₂O"], "bonds_to_the_centre": [{"donor": "F", "B3LYP-D4_lengths_Å": [1.987], "ωB97M-V_bond_orders": [0.27]}, {"donor": "H₂O", "B3LYP-D4_lengths_Å": [2.253, 2.254, 2.258, 2.258, 2.258], "ωB97M-V_bond_orders": [0.14, 0.14, 0.13, 0.14, 0.14]}], "ωB97M-V_charges_e": {"Mn": 1.46, "F": -0.84, "H₂O, on average": 0.07}, "ωB97M-V_spin_on_the_centre": 4.79, "most_positive_proton": {"on": "O", "ωB97M-V_charge_e": 0.431, "B3LYP-D4_bond_length_Å": 0.971}, "ωB97M-V_levels_eV": {"highest filled": -9.147, "lowest empty": 0.432}, "ωB97M-V_dipole_D": 11.99, "ωB97M-V_SMD_solvation_energy_kJ_per_mol": -385.7, "B3LYP-D4_zero_point_energy_kJ_per_mol": 314.8, "symmetry_number": 4, "searched": {"relaxations by the learned potential": 264, "constitutions ranked by DFT": 13, "forms that DFT began to relax": 7}, "other_forms": [{"form": "[MnF(H₂O)₄]⁺", "spin": "sextet", "shape": "trigonal bipyramidal", "donors": {"F": 1, "H₂O": 4}, "free_energy_above_it_with_no_outer_waters_kJ_per_mol": {"ωB97M-V": 10.2, "PBE0-D3(BJ)": 6.0, "r²SCAN-D4": 10.5, "LC-ωPBE-D3(BJ)": 4.6}}], "B3LYP-D4_harmonic_wavenumbers_cm⁻¹": "17 48 64 64 67 93 99 102 104 105 112 116 118 120 208 212 267 271 292 312 314 320 325 334 420 451 452 463 465 477 1572 1573 1574 1575 1577 3755 3756 3756 3757 3758 3832 3832 3832 3833 3834", "B3LYP-D4_atoms_Å": "Mn 0.000 0.000 0.000; F 0.310 0.888 1.751; O -2.252 -0.105 0.125; O -0.331 1.935 -1.107; O 0.085 -2.072 0.879; O 2.199 -0.085 -0.508; O -0.172 -0.984 -2.025; H -2.745 0.394 -0.547; H -2.651 -0.990 0.132; H -0.055 1.955 -2.038; H 0.061 2.727 -0.707; H -0.395 -2.770 0.405; H -0.194 -2.153 1.805; H 2.452 0.219 -1.395; H 2.780 0.397 0.101; H 0.441 -1.714 -2.209; H -1.051 -1.325 -2.255", "its_clusters_with_outer_waters": [{"hydrogen_bonds_given_to_the_outer_waters": 10, "hydrogen_bonds_taken_from_them": 6, "ωB97M-V_charge_on_them_e": 0.3, "B3LYP-D4_bonds_to_the_centre_Å": {"F": [2.077], "H₂O": [2.212, 2.222, 2.244, 2.293, 2.316]}, "ωB97M-V_chemical_potential_less_that_with_no_outer_waters_kJ_per_mol": -26.0}], "the_first_cluster's_B3LYP-D4_atoms_Å": "Mn 0.000 0.000 0.000; F 0.280 1.022 1.786; O -2.206 -0.063 0.252; O -0.213 1.948 -1.190; O 0.138 -1.959 1.018; O 2.261 0.239 -0.443; O -0.049 -0.959 -2.028; H -2.610 0.568 -0.389; H -2.582 -0.940 -0.001; H 0.383 1.858 -1.963; H 0.104 2.762 -0.715; H -0.310 -2.710 0.551; H -0.183 -1.993 1.959; H 2.328 0.556 -1.368; H 2.598 0.968 0.126; H 0.359 -1.858 -2.098; H -0.945 -1.012 -2.446; O 2.717 -2.470 0.070; H 1.892 -2.442 0.603; H 2.813 -1.525 -0.177; O -2.891 1.586 -1.885; H -2.847 0.772 -2.430; H -1.952 1.852 -1.768; O -2.597 -0.996 -2.980; H -2.946 -1.595 -2.275; H -2.822 -1.410 -3.826; O -1.392 0.606 3.734; H -1.069 1.053 4.530; H -0.747 0.844 3.016; O -0.955 -3.987 -0.424; H -0.233 -3.969 -1.090; H -0.934 -4.875 0.005; O 0.799 4.090 0.137; H 1.240 4.712 -0.462; H 1.526 3.613 0.601; O -3.137 -2.447 -0.746; H -3.952 -2.897 -0.478; H -2.401 -3.104 -0.642; O -0.825 -2.047 3.537; H -1.047 -1.098 3.722; H -0.156 -2.285 4.196; O -0.986 -6.410 0.866; H -0.993 -7.182 0.277; H -0.205 -6.542 1.427; O 2.483 2.303 1.381; H 1.670 1.836 1.719; H 3.072 2.423 2.141; O 1.205 -3.377 -2.008; H 1.675 -3.747 -2.769; H 1.891 -3.136 -1.332; O 1.608 0.943 -3.052; H 1.901 0.973 -3.975; H 1.019 0.157 -2.963"}], "run_times": ["a search by a learned potential (OrbMol-v2, with a cheap continuum), with single points by B3LYP-D4 in C-PCM water in PySCF, 3 runs (3 to 22 atoms): 18 to 203 s each on 8 vCPUs (AMD EPYC).", "relaxation of the likeliest forms by B3LYP-D4 in C-PCM water, in PySCF, 4 runs (14 to 22 atoms): 80 to 803 s each on 8 vCPUs (AMD EPYC).", "a search by a learned potential (OrbMol-v2, with a cheap continuum), with single points and forces by B3LYP-D4 in C-PCM water in PySCF, 2 runs (17 to 22 atoms): 169 to 303 s each on 8 vCPUs (AMD EPYC).", "relaxation of the likeliest forms by B3LYP-D4 in C-PCM water, in PySCF (3 atoms): 17 s on 4 vCPUs (AMD EPYC).", "vibrations by B3LYP-D4 in C-PCM water, in PySCF (3 atoms): 5 s on 4 vCPUs (AMD EPYC).", "def2-TZVPD single points in PySCF, in four functionals in SMD water, and in ωB97M-V also in C-PCM and a vacuum, 9 runs (1 to 22 atoms): 8 to 790 s each on 4 vCPUs (AMD EPYC, Intel Xeon).", "vibrations by B3LYP-D4 in C-PCM water, in PySCF, 5 runs (14 to 22 atoms): 169 to 562 s each on 16 vCPUs (AMD EPYC).", "a search of outer waters by a learned potential (OrbMol-v2, with a cheap continuum), 8 runs (37 to 58 atoms): 409 to 1,579 s each on 32 vCPUs (AMD EPYC, Intel Xeon).", "relaxation with outer waters by B3LYP-D4 in C-PCM water, in PySCF, 8 runs (37 to 58 atoms): 219 to 1,452 s each on 16 vCPUs (AMD EPYC, Intel Xeon).", "def2-TZVPD single points in PySCF, in three functionals in SMD water, 3 runs (53 to 55 atoms): 1,291 to 1,617 s each on 16 vCPUs (AMD EPYC, Intel Xeon).", "def2-TZVPD single points in PySCF, in three functionals in SMD water, 2 runs (58 atoms): 956 to 980 s each on 32 vCPUs (AMD EPYC, Intel Xeon).", "vibrations with outer waters by B3LYP-D4 in C-PCM water, in PySCF, 12 runs (37 to 55 atoms): 590 to 2,266 s each on 32 vCPUs (AMD EPYC, Intel Xeon).", "single point by B3LYP-D4 in C-PCM water, in PySCF (1 atoms): 10 s on 4 vCPUs (AMD EPYC).", "def2-TZVPD single points in PySCF, in three functionals in SMD water, 3 runs (37 atoms): 510 to 528 s each on 8 vCPUs (AMD EPYC)."]}